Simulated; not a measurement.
{"formula": "Zr2TiSnO8", "space_group": "P2", "property": "Bader charges", "method": {"name": "r²SCAN, with Bader's analysis of the density", "program": "our DFT code", "known_error": "In our tests on over 100 crystals, our DFT code's and VASP's mean charges of an element differed by 0.01 e in the median, and by about 0.3 e at most, in perchlorates, where our DFT code's match a calculation with all the electrons."}, "notes": ["Sites are numbered by element in the order of the structure's list, and are given only where an element's atoms differ by 0.05 e or more.", "A Bader charge is not an oxidation state: in a salt it's usually smaller, and in an alloy it also counts how the atoms share the space.", "Our own script averages the atoms' charges, and gives any maximum of the density on a bond between two like atoms of a non-metal or metalloid to those atoms.", "The values leave out spin–orbit coupling.", "The remaining notes are on the crystal's structure and ground state.", "In a wide-gap oxide of Ti, V, Nb, Ta, Mo or W, the gap in r²SCAN is typically 0 to 15% below the measured edge of absorption, by our tests."], "structure": {"cell": {"a": 4.824, "b": 5.693, "c": 5.15, "beta": 90.73}, "sites": [["Zr", "1a", 0, 0, 0], ["Zr", "1d", 0.5, 0.1359, 0.5], ["Ti", "1b", 0, 0.6456, 0.5], ["Sn", "1c", 0.5, 0.5064, 0], ["O", "2e", 0.2189, 0.9277, 0.6696], ["O", "2e", 0.2297, 0.7189, 0.1882], ["O", "2e", 0.2558, 0.4471, 0.6658], ["O", "2e", 0.2825, 0.2262, 0.1675]], "relaxed_in": "r²SCAN", "starting_structure": "a calculated one from the Materials Project"}, "values": {"mean_charges_e": {"Zr": 2.7, "Ti": 2.38, "Sn": 2.61, "O": -1.3}, "charges_of_unlike_sites_e": {"O1": -1.31, "O2": -1.29, "O3": -1.25, "O4": -1.33}, "mean_basin_volumes_Å3": {"Zr": 10.1, "Ti": 7.1, "Sn": 10.0, "O": 13.0}}, "ground_state": {"method": "r²SCAN", "program": "our DFT code", "energy_above_hull_meV_per_atom": 52, "magnetic_order": "none"}, "run_times": {"this_property": ["Our DFT code, r²SCAN single point with Bader charges (12 atoms, 256 k-points): 21 s on 4 vCPUs (AMD EPYC)."]}}